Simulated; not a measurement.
{"formula": "Cu6CoO8", "space_group": "Fm-3m", "property": "optical response and colour of a metal", "method": {"name": "r²SCAN+U (U = 3 eV on Cu and 2.3 eV on Co)", "program": "dft", "known_error": "In our tests on 21 metals, its reflectance near 633 nm missed the measured one by 4 percentage points in the median, but by 19 to 28 in copper, TiN and AuAl₂, and in an earlier test by 38 in VN."}, "notes": ["The spectrum is that of independent particles, without local fields or spin–orbit coupling. The free electrons' damping isn't calculated, but taken as 0.1 eV. The transitions between bands are smeared by 0.1 eV, and their lifetimes, which would smooth peaks and dips, are left out.", "A reflectance is a flat surface's at normal incidence, and the colour is that of its mirror reflection in daylight. They and ε are means over polarisations. The film is free-standing and has that mean ε, and the sunlight is AM1.5G. The sphere is far smaller than the wavelength, and a value for a range is a mean over photon energy. The dip is the lowest clear local minimum from 390 to 750 nm, and its place is only rough.", "r²SCAN+U puts the filled d bands of Cu too high, so any transitions from them begin too low, in a true metal by some tenths of an eV. These are the figures of the magnetic order that is given, and can change much with that order. The plasma energy and colour can be far off if the moments are false.", "The lowest plasmon is taken as the first energy at which ε₁ rises through zero with an ε₂ under 2, or under 5 if that zero is sharp.", "The remaining notes are on the crystal's structure and ground state.", "r²SCAN+U can choose the wrong magnetic order, or give one to a crystal that really has none."], "caution": "The crystal's structure or ground state is in some doubt; see the notes after the results.", "values": {"unscreened_plasma_energy_of_free_electrons_eV": 1.77, "lowest_plasmon_eV": null, "interband_onset_eV": null, "reflectance_percent": {"450 nm": 26, "550 nm": 23, "633 nm": 15, "650 nm": 15}, "permittivity_at_633_nm": {"ε1": 4.2, "ε2": 2.0}, "dip_in_reflectance": {"wavelength_nm": 640, "reflectance_percent": 15}, "interband_ε2": {"0.5 eV": 9.7, "0.75 eV": 8.6, "1 eV": 4.2, "1.25 eV": 3.8, "1.5 eV": 3.8, "2 eV": 1.8, "3 eV": 7.5, "5 eV": 2.8}, "colour_CIELAB": {"L*": 54, "a*": -10, "b*": -8, "C*": 13}, "sunlight_absorbed_by_an_opaque_piece_percent": 76, "daylight_through_a_10_nm_film_percent": 69, "absorption_of_a_small_sphere_in_water_um2_per_um3": {"400 to 700 nm": 12, "700 to 1350 nm": 9.7}, "mean_interband_ε2_from_800_to_2500_nm": 6.3}, "structure": {"cell": {"a": 9.028}, "sites": [["Cu", "24d", 0, 0.25, 0.25], ["Co", "4a", 0, 0, 0], ["O", "32f", 0.1403, 0.1403, 0.1403]], "relaxed_in": "r²SCAN+U (U = 3 eV on Cu and 2.3 eV on Co)", "starting_structure": "a calculated one, made by putting other elements into a structure from the Materials Project or the Crystallography Open Database and relaxing it with the learned potential PET-OMat"}, "ground_state": {"method": "r²SCAN+U", "program": "dft", "energy_above_hull_meV_per_atom": 90, "magnetic_order": "ferrimagnetic", "kind_of_order_is_decided_in_this_method": false}, "notes_on_the_results": {"notes": ["The mean ε₁ first rises through zero at 0.45 eV, but with an ε₂ of 10 that is too damped to count as a plasmon. The mean ε has no plasmon up to 24 eV.", "Up to 8 eV, the mean ε₂ of the transitions between bands has local peaks of 14 at 0.6 eV, 7.4 at 3.0 eV, 3.7 at 6.3 eV and 2.8 at 7.2 eV. It is already over 1 at 0.3 eV, the lowest energy that is looked at, so no onset is given.", "Between 0.5 and 5 eV, a small sphere of it in water absorbs with its most prominent peak at 4.84 eV, where its cross-section for each volume is 56 μm² per μm³ and ε is 0.94 + 3.4i. The sphere's plasmon needs ε₁ near −3.5 and a small ε₂.", "The remaining notes are on the crystal's structure and ground state.", "The magnetic order is undecided, since the lowest states are too close to rank with confidence.", "The Co ions lie on a symmetry axis and, by a rough count from the net moment, may have their d level partly filled. Uniform strains that split it led to no clearly lower state, but no run started from a Jahn–Teller distortion that alternates from ion to ion. So r²SCAN+U could have missed a gap that needs such a distortion, or an order of the orbitals or charges.", "The crystal comes out as a metal with its U, which suits insulators: a U favours moments, and an order of charges or orbitals that would open a gap can be missed."]}, "run_times": {"this_property": ["r²SCAN+U single point with independent-particle optics (15 atoms, 8×8×8 k-mesh, 155 bands, k·p interpolation between the k-points, spin-polarised): 3.4 min on 4 vCPUs (Intel Xeon)."]}}